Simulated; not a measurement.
{"formula": "ZrS", "space_group": "I4_1md", "property": "surface energy and band edges", "of": {"face": "(0 0 1)", "terminations": ["S, with Zr at 1.01 Å beneath it as cut", "Zr, with S at 1.01 Å beneath it as cut"]}, "method": {"name": "r²SCAN on a slab, with HSE06 for the band edges that are marked so", "program": "dft", "known_error": "In our tests on ten faces, ionisation energies were on average 0.4 eV off in HSE06 and 0.8 in r²SCAN, and up to 1.1 and 1.7 too low (MgO), and seven faces' affinities 0.3 and 0.4 eV off on average, and up to 0.9 and 1.2; the surface energy is untested."}, "notes": ["The band edges given are the crystal's own.", "The surface stress is rough: in our test on one face of a metal, it went from 0.8 to 1.9 N/m with the mesh and the thickness.", "The cut breaks 16.9 Zr–S (2.65 Å) bonds per nm², besides 16.9 Zr–Zr (3.47 Å) contacts, for the two new faces together.", "The slab's two sides differ, so its energy and stress are their means, and any pair of numbers is in the order of the terminations.", "The slab is bare and stoichiometric. A learned potential (PET-OMat) chose its cut and starting positions, from which r²SCAN relaxed it, with its middle held. A reconstruction may have been missed."], "caution": "Some of these results are doubtful; see the notes after them.", "structure": {"cell": {"a": 3.445, "c": 12.059}, "sites": [["Zr", "4a", 0, 0, 0], ["S", "4a", 0, 0, 0.4165]], "relaxed_in": "r²SCAN", "starting_structure": "a calculated one from the Alexandria database", "slab": {"atoms": 16, "thickness_A": 24.1, "surface_cell": {"a": 3.44, "b": 3.44, "gamma": 90.0}}}, "values": {"mean_surface_energy_J_per_m2": 1.57, "ionisation_energy_eV": [4.4, 4.44], "electron_affinity_eV": [4.24, 4.27], "ionisation_energy_hse06_eV": [4.39, 4.63], "electron_affinity_hse06_eV": [4.04, 4.29], "work_function_eV": [4.43, 4.47], "mean_tensile_surface_stress_averaged_over_directions_N_per_m": 1.8, "outer_atoms_move_out_from_slab_middle_A": [{"S": -0.03}, {"Zr": -0.08}]}, "ground_state": {"method": "r²SCAN", "program": "dft", "energy_above_hull_meV_per_atom": 16, "magnetic_order": "none"}, "notes_on_the_results": {"notes": ["The slab has no gap, because its faces have states of their own or charge passes between them. Moments or a larger reconstruction could open a gap and lower the energy.", "HSE06 was run on a mesh that is coarse for a slab with no gap, so its band edges are less sure.", "The remaining notes are on the crystal's structure and ground state.", "The crystal lies 16 meV per atom above another structure of this formula, one built by analogy with a form of HfS, in space group P-6m2.", "In r²SCAN, a gap as narrow as this crystal's is often half the real one, or less."]}, "run_times": {"this_property": ["The learned potential PET-OMat, first guess at the structure, which DFT may not use (4 atoms): 8 s on 4 vCPUs (AMD EPYC).", "The learned potential PET-OMat, screening and relaxations of candidate slabs, 3 runs (at most 128 atoms): from 24 s (1 face) to 84 s (12 faces) on 16 vCPUs (Intel Xeon), summing to 2.4 min.", "r²SCAN single point, 10 runs: from 11 s (12 atoms, 36 k-points, cell with vacuum) to 2.2 min (8 atoms, 1,600 k-points) on 4 vCPUs, summing to 8.7 min.", "r²SCAN single point, 18 runs (cell with vacuum): from 8 s (20 atoms, 24 k-points) to 90 s (56 atoms, 80 k-points) on 16 vCPUs (AMD EPYC), summing to 12 min.", "r²SCAN relaxation in a fixed cell, 12 runs (cell with vacuum): from 6 s (12 atoms, 49 k-points, 5 steps) to 84 s (56 atoms, 33 k-points, 5 steps) on 16 vCPUs (AMD EPYC), summing to 6.8 min.", "HSE06 single point with band energies (4 atoms, 243 k-points, bands at 6 k-points): 8 s on 16 vCPUs (AMD EPYC).", "HSE06 single point with band energies, 2 runs (4 atoms, 243 k-points): 20 s (bands at 11 k-points) and 22 s (bands at 10 k-points) on 16 vCPUs (AMD EPYC).", "r²SCAN single point with band energies (4 atoms, 243 k-points, bands at 1 k-point): 6 s on 4 vCPUs (Intel Xeon).", "HSE06 single point, 4 runs (cell with vacuum): from 27 s (12 atoms, 36 k-points) to 2.2 min (40 atoms, 12 k-points) on 16 vCPUs (AMD EPYC), summing to 4.8 min.", "Together these used 7.7 vCPU-hours.", "These runs were for 4 cuts of its faces together."]}}